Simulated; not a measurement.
{"formula": "Cu2Cr3TaS8", "space_group": "Pmma", "property": "band gap", "method": {"name": "HSE06, without phonons or spin–orbit coupling", "program": "dft", "known_error": "In our tests HSE06 left no gap in two magnets that are measured to have one of about 1 eV or more."}, "notes": ["The calculation keeps the crystal's symmetry, so it could miss a gap that needs orbitals or charges to order, or atoms to pair.", "The remaining notes are on the crystal's structure and ground state.", "Without a U, r²SCAN can turn an insulating sulfide or selenide with moments into a metal, as r²SCAN did GaV₄S₈ in our tests, though most such metals had no gap in HSE06 either.", "r²SCAN can give a metal moments that are too large, or that the real one lacks, and can choose the wrong order."], "caution": "The crystal's structure or ground state is in some doubt; see the notes after the results.", "values": {"band_gap_eV": 0.0}, "structure": {"cell": {"a": 6.975, "b": 7.099, "c": 9.898}, "sites": [["Cu", "2e", 0.25, 0, 0.3621], ["Cu", "2f", 0.25, 0.5, 0.1125], ["Cr", "2a", 0, 0, 0], ["Cr", "4k", 0.25, 0.2487, 0.7502], ["Ta", "2d", 0, 0.5, 0.5], ["S", "4i", 0.0203, 0, 0.7582], ["S", "4j", 0.0106, 0.5, 0.7462], ["S", "4k", 0.25, 0.2326, 0.9898], ["S", "4k", 0.25, 0.2543, 0.5013]], "relaxed_in": "r²SCAN", "starting_structure": "a calculated one from the Materials Project"}, "ground_state": {"method": "r²SCAN", "program": "dft", "energy_above_hull_meV_per_atom": 14, "band_gap_eV": 0.0, "band_gap_with_spin_orbit_eV": 0.0, "magnetic_order": "antiferromagnetic"}, "notes_on_the_results": {"notes": ["The remaining notes are on the crystal's structure and ground state.", "The crystal's relaxation began in space group P222_1 with 28 atoms in the primitive cell, and ended within 0.03 Å of the higher symmetry of space group Pmma.", "The crystal lies 14 meV per atom above another structure of this formula, one from the Materials Project in space group Pmna."]}, "run_times": {"this_property": ["HSE06 single point with band energies, 2 runs (56 atoms, 9 k-points, bands at 3 k-points, spin-polarised): 3.5 to 7.2 min each on 32 vCPUs (AMD EPYC).", "PBEsol+U single point, 6 runs (56 atoms, 4 k-points, spin-polarised): 28 to 46 s each on 4 vCPUs (AMD EPYC), summing to 4.0 min.", "PBEsol+U search for the lowest filling of the orbitals (56 atoms, 4 k-points, spin-polarised, light settings): 3.6 min on 4 vCPUs (AMD EPYC).", "Together these used 6.2 vCPU-hours."]}}